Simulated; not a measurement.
{"formula": "C16H18Br2N2Zn", "space_group": "P2_1/m", "property": "Bader charges", "method": {"name": "r²SCAN+rVV10, with Bader's analysis of the density", "program": "our DFT code", "known_error": "In our tests on over 100 crystals, our DFT code's and VASP's mean charges of an element differed by 0.01 e in the median, and by about 0.3 e at most, in perchlorates, where our DFT code's match a calculation with all the electrons."}, "notes": ["Sites are numbered by element in the order of the structure's list, and are given only where an element's atoms differ by 0.05 e or more.", "A Bader charge is not an oxidation state: in a salt it's usually smaller, and in an alloy it also counts how the atoms share the space.", "Our own script averages the atoms' charges, and gives any maximum of the density on a bond between two like atoms of a non-metal or metalloid to those atoms."], "caution": "The crystal's structure or ground state is in some doubt; see the notes after the results.", "structure": {"cell": {"a": 9.177, "b": 7.455, "c": 12.313, "beta": 97.32}, "sites": [["N", "2e", 0.0206, 0.25, 0.0797], ["N", "2e", 0.2099, 0.25, 0.9326], ["H", "2e", 0.011, 0.25, 0.4439], ["H", "2e", 0.0842, 0.25, 0.6232], ["H", "2e", 0.1368, 0.25, 0.2812], ["H", "2e", 0.3521, 0.25, 0.6962], ["H", "2e", 0.4233, 0.25, 0.8973], ["H", "2e", 0.506, 0.25, 0.5153], ["H", "2e", 0.5946, 0.25, 0.2405], ["H", "2e", 0.7183, 0.25, 0.078], ["H", "2e", 0.8477, 0.25, 0.9501], ["H", "2e", 0.8983, 0.25, 0.7564], ["H", "4f", 0.1133, 0.5748, 0.4516], ["H", "4f", 0.2683, 0.0397, 0.5179], ["H", "4f", 0.2812, 0.5804, 0.3956], ["H", "4f", 0.4903, 0.6316, 0.6089], ["Zn", "2e", 0.2476, 0.25, 0.0983], ["C", "2e", 0.0176, 0.25, 0.2725], ["C", "2e", 0.0154, 0.25, 0.7835], ["C", "2e", 0.065, 0.25, 0.895], ["C", "2e", 0.1192, 0.25, 0.7105], ["C", "2e", 0.2675, 0.25, 0.75], ["C", "2e", 0.3087, 0.25, 0.8627], ["C", "2e", 0.5513, 0.25, 0.4374], ["C", "2e", 0.7189, 0.25, 0.4605], ["C", "2e", 0.7134, 0.25, 0.2511], ["C", "2e", 0.7841, 0.25, 0.1578], ["C", "2e", 0.7921, 0.25, 0.3562], ["C", "2e", 0.9377, 0.25, 0.1678], ["C", "2e", 0.9455, 0.25, 0.3643], ["C", "2e", 0.9651, 0.25, 0.978], ["C", "4f", 0.2325, 0.5817, 0.4722], ["Br", "4f", 0.3547, 0.5148, 0.17]], "relaxed_in": "r²SCAN+rVV10", "starting_structure": "a measured one from the Crystallography Open Database"}, "values": {"mean_charges_e": {"N": -1.36, "H": 0.05, "Zn": 1.09, "C": 0.13, "Br": -0.62}, "charges_of_unlike_sites_e": {"H1": 0.02, "H2": 0.06, "H3": 0.06, "H4": 0.08, "H5": 0.13, "H6": -0.01, "H7": 0.09, "H8": 0.07, "H9": 0.14, "H10": 0.12, "H11": -0.01, "H12": -0.01, "H13": 0.03, "H14": 0.02, "C1": -0.03, "C2": 0.0, "C3": 0.51, "C4": -0.01, "C5": 0.0, "C6": 0.58, "C7": -0.03, "C8": 0.1, "C9": -0.02, "C10": -0.03, "C11": -0.02, "C12": 0.39, "C13": -0.04, "C14": 0.67, "C15": -0.03}, "mean_basin_volumes_Å3": {"N": 14.1, "H": 6.8, "Zn": 12.6, "C": 10.4, "Br": 40.6}}, "ground_state": {"method": "r²SCAN+rVV10", "program": "our DFT code", "energy_above_hull_meV_per_atom": 152, "magnetic_order": "none"}, "notes_on_the_results": {"notes": ["The remaining notes are on the crystal's structure and ground state.", "In our tests on crystals of molecules, so narrow a gap in r²SCAN+rVV10 was typically 25 to 40% narrower than HSE06's, which may itself be too narrow."]}, "run_times": {"this_property": ["Our DFT code, r²SCAN+rVV10 single point with Bader charges (78 atoms, 48 k-points): 63 s on 16 vCPUs (Intel Xeon)."]}}